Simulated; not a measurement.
{"formula": "TiW2AlC2", "space_group": "P6_3/mmc", "property": "orbital make-up of the electronic states", "method": {"name": "r²SCAN, with Löwdin's projections of the states", "program": "our DFT code", "known_error": "In our tests on 61 crystals, our DFT code and VASP agreed within 0.05 eV on a centre and 1 point on a share nine times in ten, but another choice of orbitals often changes a share by 10 to 60% of itself, and typically moves a centre by 0.1 eV, or by 0.3 for an early metal's d and 0.7 for a metal's p."}, "notes": ["Our DFT code projects the states on free atoms' orbitals, made orthogonal by Löwdin's method, and our own script averages over energy, so counts and shares are approximate.", "A shell's centre is the mean energy of the middle 80% of its filled states, over all its element's atoms, and its marks are the means around their 10% and 90% points. Its count includes its share of the bonds, so a formally empty shell has one too.", "Energies are from the Fermi level, and states are counted down to −17 eV. A shell may have gaps between its marks, so its centre is a mean and needn't be a level. Weight in a distant band can pull a mark far out, and the centre too.", "Densities of states are of both spins, and are converged to about 5%, except beside narrow peaks and in dips. Those at the Fermi level are averaged over about 0.1 eV, so beside a steep edge they take in its tail.", "The rest of the states lies in shells that aren't named, such as most elements' outer s, or in no orbital, as between the atoms. Most metals' empty p shells aren't projected on, so their neighbours' counts and shares take in part of that weight.", "These states are calculated without spin–orbit coupling, which would split W 5d."], "values": {"filled_shells": {"Ti 3d": {"electrons_per_atom": 2.8, "centre_eV": -4.18, "lower_mark_eV": null, "upper_mark_eV": -1.1}, "W 5d": {"electrons_per_atom": 4.9, "centre_eV": -3.89, "lower_mark_eV": -8.4, "upper_mark_eV": -0.9}, "Al 3p": {"electrons_per_atom": 2.2, "centre_eV": -4.39, "lower_mark_eV": -8.3, "upper_mark_eV": -2.3}, "C 2p": {"electrons_per_atom": 3.3, "centre_eV": -5.06, "lower_mark_eV": -7.1, "upper_mark_eV": -2.6}}, "states_at_the_fermi_level_per_eV_per_atom": 0.45, "mean_states_per_eV_per_atom_in_ranges_from_the_fermi_level": {"−1.5 to 0 eV": 0.27, "−0.3 to 0 eV": 0.37, "0 to 0.3 eV": 0.46, "0 to 1.5 eV": 0.56}, "shares_at_the_fermi_level_percent": {"W 5d": 72, "Ti 3d": 13, "C 2p": 7, "Al 3p": 5, "the rest": 4}, "states_at_the_fermi_level_per_eV_per_atom_of_its_element": {"Ti 3d": 0.35, "W 5d": 0.98, "Al 3p": 0.13, "C 2p": 0.09}}, "structure": {"cell": {"a": 2.978, "c": 18.852}, "sites": [["Ti", "2a", 0, 0, 0], ["W", "4f", "1/3", "2/3", 0.1337], ["Al", "2b", 0, 0, 0.25], ["C", "4f", "1/3", "2/3", 0.5681]], "relaxed_in": "r²SCAN", "starting_structure": "a calculated one from the Open Quantum Materials Database"}, "ground_state": {"method": "r²SCAN", "program": "our DFT code", "energy_above_hull_meV_per_atom": 22, "magnetic_order": "none"}, "notes_on_the_results": {"notes": ["Part of Ti 3d lies far down, among the s bands, which pull its lower mark down to −9.5 eV, so that isn't given as a value.", "Within 1.5 eV of the Fermi level the density of states, per eV and atom and averaged over about 0.1 eV, is highest (0.91) at +1.45 eV. Within 1.5 eV of the Fermi level it is lowest (0.16) at −0.50 eV."]}, "run_times": {"this_property": ["Our DFT code, r²SCAN single point with density of states (12 atoms, 588 k-points, 2,500-point k-mesh for the density of states): 12 s on 16 vCPUs (AMD EPYC)."]}}